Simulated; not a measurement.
{"formula": "SrO", "space_group": "Pm-3m", "property": "surface energy and band edges", "of": {"face": "(2 2 1)", "termination": "half a plane of Sr, with O at 0.52 Å beneath it as cut"}, "method": {"name": "r²SCAN on a slab", "program": "dft"}, "notes": ["Those differ slightly, which adds to the error of any difference between the runs, and can by itself fail a check.", "The cut leaves half of one plane on each side, and a face that ends in a whole plane can have very different values.", "The cut breaks 34.6 Sr–O (2.69 Å) bonds per nm², for the two new faces together.", "The slab is bare and stoichiometric. A learned potential (PET-OMat) chose its cut and starting positions, from which r²SCAN relaxed it, with its middle held.", "The remaining notes are on the crystal's structure and ground state.", "The gap in r²SCAN is typically 20 to 30% too narrow, by our tests."], "caution": "Some of these results are doubtful; see the notes after them.", "values": {"surface_energy_J_per_m2": null, "ionisation_energy_eV": null, "electron_affinity_eV": null}, "structure": {"cell": {"a": 3.103}, "sites": [["Sr", "1a", 0, 0, 0], ["O", "1b", 0.5, 0.5, 0.5]], "relaxed_in": "r²SCAN", "starting_structure": "a calculated one from the Open Quantum Materials Database", "slab": {"atoms": 60, "thickness_A": 15.5, "surface_cell": {"a": 6.94, "b": 8.78, "gamma": 108.4}}}, "ground_state": {"method": "r²SCAN", "program": "dft", "energy_above_hull_meV_per_atom": 381, "magnetic_order": "none"}, "notes_on_the_results": {"notes": ["More than 3.5 Å below the face, neighbouring atoms move 1.6 Å against each other as the slab relaxes, so it may no longer be a piece of this crystal. So its figures are unreliable, and none is given as a value.", "The remaining notes are on the crystal's structure and ground state.", "The crystal lies 381 meV per atom above another structure of this formula, a measured one (COD 7200689) in space group Fm-3m."], "on_the_method": {"known_error": "None applies, since it gives no value."}}, "run_times": {"this_property": ["The learned potential PET-OMat, first guess at the structure, which DFT may not use (2 atoms): 7 s on 4 vCPUs (AMD EPYC).", "The learned potential PET-OMat, screening and relaxations of candidate slabs, 3 runs (at most 128 atoms): from 19 s (1 face) to 1.8 min (7 faces) on 16 vCPUs, summing to 3.2 min.", "r²SCAN relaxation in a fixed cell (60 atoms, 6 k-points, cell with vacuum, 17 steps): 87 s on 16 vCPUs (AMD EPYC).", "r²SCAN single point, 4 runs: from 4 s (2 atoms, 380 k-points) to 2.8 min (60 atoms, 9 k-points, cell with vacuum) on 4 vCPUs, summing to 3.1 min.", "r²SCAN relaxation in a fixed cell (20 atoms, 16 k-points, cell with vacuum, 5 steps): 29 s on 4 vCPUs (Intel Xeon).", "r²SCAN relaxation in a fixed cell, 3 runs (cell with vacuum): from 15 s (20 atoms, 81 k-points, 3 steps) to 21 s (24 atoms, 12 k-points, 8 steps) on 16 vCPUs, summing to 52 s.", "r²SCAN single point, 2 runs (169 k-points, cell with vacuum): 13 s (28 atoms) and 18 s (20 atoms) on 16 vCPUs.", "r²SCAN single point (24 atoms, 20 k-points, cell with vacuum): 32 s on 4 vCPUs (Intel Xeon).", "r²SCAN single point with band energies (2 atoms, 256 k-points, bands at 1 k-point): 4 s on 4 vCPUs (Intel Xeon).", "HSE06 single point (2 atoms, 256 k-points): 5 s on 16 vCPUs (AMD EPYC).", "Together these used 1.9 vCPU-hours.", "These runs were for 3 cuts of its faces together."]}}